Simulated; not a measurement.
{"formula": "Rb3MnF5", "space_group": "I4/mcm", "property": "relaxed structure and formation energy", "method": {"name": "r²SCAN+U (U = 1.7 eV on Mn)", "program": "dft", "known_error": "On oxides and halides with a U in our tests, it missed measured formation enthalpies by 0.03 eV per atom and volumes by 1% on average. Its competing phases and elements may have used any of our builds. Put on one zero, their energies agreed within 0.13 meV per atom in nine of ten, but about one magnetic run in fifty ended in another state."}, "notes": ["A learned potential took the relaxation's first steps, and DFT finished it. No distortion of lower symmetry was looked for, except any that an order of spins or orbitals brings, so the crystal may be unstable against one.", "The hull is built from a list of measured and predicted phases of these elements, in the same method. Most of those were relaxed by a learned potential and then loosely by DFT, which in a few left the potential's cell as it was.", "The energies of the metals with a U, and of O₂, F₂ and Cl₂, each have a shift that is fitted to measured formation enthalpies.", "In our tests on fluorides of Cr and Co, the method favoured the metal's higher valence by about 0.2 eV per metal atom, which bears on the energy above the hull.", "A label such as Rb1 counts that element's sites, in the structure's order.", "The formation energy is relative to bcc Rb, Mn's fitted energy and F₂'s fitted energy.", "Our list of phases has no other structure of this formula, so none was compared.", "In our tests on five chlorides and bromides, the gap in r²SCAN with a U was up to 1.5 eV too narrow. We have tested no fluoride, whose gap may be several eV too narrow.", "r²SCAN+U can choose the wrong magnetic order, or give one to a crystal that really has none."], "structure": {"cell": {"a": 7.451, "c": 12.648}, "sites": [["Rb", "4a", 0, 0, 0.25], ["Rb", "8h", 0.1715, 0.6715, 0], ["Mn", "4b", 0, 0.5, 0.25], ["F", "4c", 0, 0, 0], ["F", "16l", 0.1462, 0.6462, 0.3473]], "relaxed_in": "r²SCAN+U (U = 1.7 eV on Mn)", "before_relaxation": {"source": "a calculated one from the Open Quantum Materials Database", "space_group": "I4/mcm", "cell": {"a": 7.294, "c": 12.32}, "sites": [["Rb", "4a", 0, 0, 0.25], ["Rb", "8h", 0.167, 0.667, 0], ["Mn", "4b", 0, 0.5, 0.25], ["F", "4c", 0, 0, 0], ["F", "16l", 0.15, 0.65, 0.3477]]}}, "values": {"formation_energy_eV_per_atom": -2.894, "energy_above_hull_meV_per_atom": 84, "band_gap_eV": 4.28, "gap_is_direct": false, "least_direct_gap_eV": 4.3, "density_g_per_cm3": 3.84, "volume_Å3_per_atom": 19.51, "magnetic_order": "antiferromagnetic", "kind_of_order_is_decided_in_this_method": true, "net_moment_μB_per_formula_unit": 0.0, "dimensions_of_bonding": 3, "is_polar": false, "nearest_neighbours_Å": {"Mn–F": 1.97, "Rb–F": 2.72}, "neighbours": {"Rb1": "10 F (8 at 3.11 and 2 at 3.16 Å)", "Rb2": "8 F (2 at 2.72, 2 at 2.76 and 4 at 3.06 Å)", "Mn": "4 F at 1.97 Å [MnF₄ tetrahedron, angles 103 to 113°]", "F1": "6 Rb (4 at 2.76 and 2 at 3.16 Å)", "F2": "1 Mn at 1.97 Å and 5 Rb (1 at 2.72, 2 at 3.06 and 2 at 3.11 Å)"}, "shortest_distances_of_other_pairs_Å": {"Rb–Rb": 3.62, "Rb–Mn": 3.64}, "lowest_mixture_of_other_formulas": [{"formula": "Rb2MnF4", "space_group": "I4/mmm", "share_of_atoms": 0.778, "formation_energy_eV_per_atom": -3.006, "structure_is_from": "the Materials Project"}, {"formula": "RbF", "space_group": "Fm-3m", "share_of_atoms": 0.222, "formation_energy_eV_per_atom": -2.881, "structure_is_from": "the Materials Project"}], "energy_above_that_mixture_meV_per_atom": 84}, "notes_on_the_results": {"notes": ["The lowest orders that were compared lie within 1 meV per magnetic atom of each other, so in this method the crystal would order only below about 10 K, if at all, unless other pairs of spins couple more strongly.", "Occupations of the d shells' natural orbitals, out of 1 for each spin, with U = 1.7 eV on Mn: Mn, majority 1.00 × 2, 0.99 × 3 and minority 0.07 × 2, 0.06, 0.04 × 2.", "The band gap is indirect, from the zone-boundary point k = (0, 0, 1) to Γ. The least direct gap lies at Γ. Here k is in the reciprocal axes of the conventional cell."]}, "run_times": {"relaxation_and_ground_state": ["The learned potential PET-OMat, first guess at the structure, which DFT may not use (18 atoms): 10 s on 4 vCPUs (AMD EPYC).", "r²SCAN+U single point, 8 runs (spin-polarised): from 13 s (18 atoms, 16 k-points, light settings) to 31 s (36 atoms, 8 k-points, light settings) on 4 vCPUs (Intel Xeon), summing to 2.8 min.", "r²SCAN+U single point, 3 runs (spin-polarised): from 15 s (18 atoms, 5×5×5 k-mesh) to 31 s (36 atoms, 16 k-points, light settings) on 16 vCPUs (Intel Xeon), summing to 62 s.", "r²SCAN+U relaxation (18 atoms, 3×3×3 k-mesh, spin-polarised, 6 steps): 8 s on 16 vCPUs (AMD EPYC).", "r²SCAN+U single point with band energies, 2 runs (18 atoms, 5×5×5 k-mesh, spin-polarised): 14 s (bands at 6 k-points) and 15 s (bands at 29 k-points) on 16 vCPUs (AMD EPYC).", "Together these used 38 vCPU-minutes."]}}